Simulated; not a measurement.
{"fragment": "AlCl", "formula": "AlCl", "face": "W(110)", "about": "Part of a network of reactions for the thermal atomic layer deposition of W on itself. The slab was cut from the crystal at rev-vdW-DF2's lattice (a = 3.172 Å), and is 6.7 Å thick, with its lowest 50% of atoms held. In rev-vdW-DF2's tests of this slab with Cl, CO and an adatom, a finer k-mesh than the energies' moved an energy of adsorption by up to 0.04 eV (2.1%), a wider cell (where the site was the same) by 0.010 eV (0.5%), and more held layers by 0.02 eV (0.8%), where the percentages are of those energies' mean size.", "method": "Plane-wave PAW DFT. rev-vdW-DF2 made the structures and vibrations, from starts that learned potentials proposed, and r²SCAN+rVV10, optB88-vdW and RPBE are single points on those structures. optB88-vdW is close kin to rev-vdW-DF2, so their agreement shows little, and RPBE has no dispersion, so it binds large fragments too weakly. A star marks what is adsorbed. Each fragment is alone in its cell on a clean face, where a film that grows is crowded and rough. Energies are electronic, with no zero-point energy unless they say so. The slab is W64, with its lowest 32 atoms held, in a cell of 1.14 nm² by 25 Å, with a dipole correction. Its k-mesh is 3×3 for structures and 3×3 for energies, which are extrapolated from a Gaussian smearing of 0.2 eV. Each energy had a search for lower electronic states. rev-vdW-DF2's also tested for a magnet, and the other methods have spin only where it found one. Free molecules and solids were relaxed in rev-vdW-DF2 too, in cells and meshes of their own, and each method has one cutoff for them and the slab. Atoms count as bonded within 1.22 times the sum of their covalent radii plus 0.1 Å, and hollows of different stacking aren't told apart. Wavenumbers are with the slab held still, so by the reduced mass the stretch of a bond to one of its atoms is too low, by up to about half where that atom is much the lighter.", "search": "The learned potential PET-MAD relaxed 40 starts, which were made by docking it at random sites. It then tried 16 changes to the lowest. Another learned potential relaxed 48 more starts. DFT relaxed 4 of the proposed structures.", "known_errors": ["Against 9 binding energies of H, O and small molecules on Ru, Rh and Ir, derived from measurements, the mean absolute error was 0.33 eV (29% of the mean size) in rev-vdW-DF2, 0.49 (43%) in r²SCAN+rVV10, 0.33 (29%) in optB88-vdW and 0.29 (25%) in RPBE. In rev-vdW-DF2, all of them were too strong. RPBE's error is mostly that of NH₃ and two alkanes, which it binds too weakly or not at all. In rev-vdW-DF2, 7 differences between them of over 0.2 eV (0.61 on average) were 25% off, and 100% had the right sign. So rev-vdW-DF2 missed our pass mark (0.2 eV and 25%, with differences under 50% off and 85% right in sign). Trends between faces are barely tested. No measured case had a halogen, a precursor or a large ligand, or was on Mo or a compound.", "In all 26 whole reactions that were checked against tabulated enthalpies (of metal halides, carbonyls and RuO₄), all four methods put the way from the gaseous precursor to the film too far uphill, by a mean 1.6 to 1.9 eV a molecule (47% to 57% of the mean size). Their spread doesn't show this error, and how it's shared among the steps is unknown.", "A random 75 early fragments were searched again, about three times as hard and from another seed. In rev-vdW-DF2 that found a state over 0.1 eV lower (3% of a mean formation energy) in 6 of them, by at most 0.8 eV. The larger ones among them had had about 50 to 65 starts on PET-MAD, where later ones have 112."], "first_starts_that_became_something_else_on_PET-MAD": {"Al* + Cl*": 2}, "adsorption_energy_eV": {"reaction": "AlCl(g) → AlCl*", "rev-vdW-DF2": -2.82, "r²SCAN+rVV10": -3.39, "optB88-vdW": -2.75, "RPBE": -2.52, "range": "0.87 eV, 30% of their mean size (0.64 eV without RPBE)", "signs": "agree"}, "formation_energy_eV": {"reaction": "Al(solid) + HCl(g) → AlCl* + 0.5 H2(g)", "rev-vdW-DF2": -2.44, "r²SCAN+rVV10": -2.62, "optB88-vdW": -2.55, "RPBE": -2.18, "range": "0.44 eV, 18% of their mean size (0.18 eV without RPBE)", "signs": "agree"}, "desorption": {"about": "Whole, by detailed balance with an ideal gas, assuming that every collision sticks with no barrier, on 15 sites a nm². It may react sooner. The adsorbate's atoms vibrate harmonically on a rigid slab, with imaginary modes and those under 50 cm⁻¹ raised to that, which understates the entropy of what is loosely bound.", "°C": [200, 300, 400], "rev-vdW-DF2_zero_point_change_on_adsorbing_eV": 0.04, "free_energy_of_adsorption_at_10_Pa_eV": {"rev-vdW-DF2": [-1.66, -1.43, -1.2], "r²SCAN+rVV10": [-2.22, -1.99, -1.76], "optB88-vdW": [-1.59, -1.36, -1.13], "RPBE": [-1.36, -1.12, -0.9]}, "log10_rate_constant_per_s": {"rev-vdW-DF2": [-13.7, -8.6, -5.0], "r²SCAN+rVV10": [-19.6, -13.5, -9.3], "optB88-vdW": [-12.9, -8.0, -4.5], "RPBE": [-10.4, -5.9, -2.8], "range": [9.2, 7.6, 6.5], "range_without_RPBE": [6.7, 5.5, 4.8]}}, "in_rev-vdW-DF2": {"bonded": "Al to 4 W", "bonds_to_the_slab_Å": {"Al1–W(s)": [2.63, 2.63, 2.97, 2.98]}, "own_bonds_Å": {"Al1–Cl2": 2.11}, "bader_charge_e": 0.53, "bader_charges_e": {"Al1": 1.34, "Cl2": -0.8}, "work_function_eV": {"clean": 5.02, "with_it": 5.44}, "d_band_centre_of_the_bonded_atoms_when_clean_eV": 0.0, "largest_move_of_a_slab_atom_Å": 0.06, "wavenumbers_cm-1": "42 47 110 171 182 547", "poses_and_their_eV_above_it_on_the_structures_mesh": [["Al to 4 W", 0.0], ["Al to 4 W; Cl to 1 W", 0.33], ["Al to 3 W; Cl to 2 W", 0.41]], "structure_Å": "Al1 0.00 0.00 2.04; Cl2 -0.01 0.01 4.15; W(s) 1.81 -1.28 0.06; W(s) 0.95 1.34 -0.01; W(s) -0.94 -1.35 -0.01; W(s) -1.80 1.27 0.06"}, "run_times": ["a search for a fragment's poses with the learned potential PET-MAD (66 atoms): 61 s on 16 vCPUs (AMD EPYC).", "relaxations with a learned potential, and not DFT (66 atoms): 7 s on one shared H100.", "rev-vdW-DF2 relaxation of a slab, 5 runs (64 to 66 atoms): 78 to 538 s each on 16 vCPUs (AMD EPYC, Intel Xeon).", "rev-vdW-DF2 single point on a slab, with a search for lower electronic states, 3 runs (64 to 66 atoms): 122 to 364 s each on 16 vCPUs (AMD EPYC, Intel Xeon).", "r²SCAN+rVV10 single point on a slab, with a search for lower electronic states, 2 runs (64 to 66 atoms): 144 to 151 s each on 16 vCPUs (AMD EPYC).", "optB88-vdW single point on a slab, with a search for lower electronic states, 2 runs (64 to 66 atoms): 45 to 113 s each on 16 vCPUs (AMD EPYC, Intel Xeon).", "RPBE single point on a slab, with a search for lower electronic states, 2 runs (64 to 66 atoms): 29 to 50 s each on 16 vCPUs (AMD EPYC).", "rev-vdW-DF2 force constants of an adsorbate by finite differences in the DFT code (66 atoms): 547 s on 16 vCPUs (Intel Xeon)."]}